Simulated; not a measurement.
{"formula": "MgZnSe2", "space_group": "P-4m2", "property": "a dopant's or impurity's charge states, levels and formation energy", "of": {"defect": "Cd on Mg's site"}, "series": ["Guests on Mg's site in MgZnSe2 (P-4m2)", "Cd on Mg's site in different crystals"], "results": {"r²SCAN+rVV10": {"method": {"name": "r²SCAN+rVV10 supercell at one k-point, searched from several starting structures in PBEsol, corrected for its size, and set against HSE06's band edges, with the energies of the states that are stable or nearly so from a larger supercell of 96 atoms", "program": "VASP 6.6.1 for the supercells and the alignment of the band edges, and our DFT code for the host's permittivities, gap in HSE06 and competing phases, with our own scripts for the search, the relaxations and the size correction", "known_error": "As it's run here, against 16 measured levels of s and p elements on a site (12 in Si or Ge), this method was 0.09 eV off on average, or 7% of the gap (34% at worst), where guessing mid-gap is 31% off. That passed our mark. It gave no value for 2 more. The tests of the method as it's run here weren't blind: the calculation, and our rules for which values count, were refined after results on those cases had been seen, though nothing was fitted to them. Formation energies were checked only for 8 interstitial 3d metals in Si, and were 0.43 eV (16%) from measured ones on average, and mostly too low.", "formation_energies": "They are VASP's, all lowered by 0.04 eV, which is our DFT code's difference from it on single points at a charge of 0, each with its own elements. That is because VASP's PAW files here are lighter."}, "values": {"host_band_gap_in_HSE06_eV": 2.94, "stable_charges": [0], "transition_levels": [], "formation_energy_with_fermi_level_at_valence_band_top_eV": {"+2": 0.69, "+1": 0.26, "0": -0.06}, "formation_energy_with_fermi_level_in_mid_gap_eV": -0.06, "growth_for_these_energies": {"favours_the_defect": "most", "chemical_potentials_from_elements_at_0_K_eV": {"Cd": 0.0, "Mg": -1.49}, "in_equilibrium_with": ["the phases into which the crystal would decompose, in its place", "solid CdSe from the Materials Project", "solid MgSe from the Materials Project"]}}, "bader_charges": {"method": "Bader's partition of r²SCAN+rVV10's density in our DFT code, on VASP's structures and spins, in units of e. They are usually much smaller than formal charges.", "by_the_cell's_charge": {"0": {"guest": 0.8, "atom_that_it_replaces": 1.65, "nearest_neighbours": [{"element": "Se", "count": 4, "mean_charge": -1.04, "in_the_perfect_crystal": -1.25}]}}}, "second_code": {"method": "Our DFT code repeated the stable states in r²SCAN+rVV10 as single points on VASP's structures and spins, with its own PAW files and its own energies of the elements. It then searched each for a lower electronic state, with the spin free and the atoms held. The structures, the band edges, any change in a larger supercell and any hydrogen-like estimate are taken from the first calculation, so those aren't checked.", "formation_energy_from_the_elements_in_mid_gap": {"VASP_eV": 1.48, "dft_eV": 1.43, "difference_as_percent": -2.9}, "search_by_charge": {"0": "It found no state more than 0.05 eV lower."}}}, "HSE06": {"method": {"name": "HSE06 supercell at one k-point, with the atoms relaxed from where r²SCAN+rVV10 left them after a search in PBEsol, and corrected for its size, with r²SCAN+rVV10's changes of energy in a larger supercell of 96 atoms", "program": "Our DFT code, after the semilocal runs in VASP 6.6.1, with our own scripts for the search, the relaxations and the size correction", "known_error": "As it's run here, against 18 measured levels of s and p elements on a site (13 in Si or Ge), this method was 0.08 eV off on average, or 9% of the gap (36% at worst), and mostly too high, where guessing mid-gap is 32% off. That passed our mark. The tests of the method as it's run here weren't blind: the calculation, and our rules for which values count, were refined after results on those cases had been seen, though nothing was fitted to them."}, "values": {"host_band_gap_eV": 2.94, "stable_charges": [0], "transition_levels": []}}, "DD-RSH-CAM": {"method": {"name": "DD-RSH-CAM supercell at one k-point, with the atoms relaxed from where r²SCAN+rVV10 left them after a search in PBEsol, and corrected for its size, with r²SCAN+rVV10's changes of energy in a larger supercell of 96 atoms", "program": "Our DFT code, after the semilocal runs in VASP 6.6.1, with our own scripts for the search, the relaxations and the size correction", "known_error": "As it's run here, against 16 measured levels of s and p elements on a site (13 in Si or Ge), this method was 0.10 eV off on average, or 10% of the gap (42% at worst), and mostly too high, where guessing mid-gap is 31% off. That passed our mark. It gave no value for 2 more. The tests of the method as it's run here weren't blind: the calculation, and our rules for which values count, were refined after results on those cases had been seen, though nothing was fitted to them."}, "values": {"host_band_gap_eV": 3.75, "stable_charges": [2, 0], "further_charges_may_be_stable": true, "transition_levels": [{"charges": "+2/0", "above_valence_band_eV": 0.05, "below_conduction_band_eV": 3.7}]}}}, "agreement": "The functionals r²SCAN+rVV10, HSE06 and DD-RSH-CAM disagree on whether this defect can turn positive (a donor level): in r²SCAN+rVV10 and HSE06 it is stable at a charge of 0; in DD-RSH-CAM at +2 and 0. A level counts here however deep it is, and needn't dope the crystal. Further charges may be stable in DD-RSH-CAM. No level has a value in two of them. These results aren't independent: the hybrids start from r²SCAN+rVV10's structures and spins, or from each other's, and try no other charge, and r²SCAN+rVV10 takes HSE06's band edges.", "formation_energy_from_the_elements_in_mid_gap": {"about": "The guest comes from its element at 0 K, and any atom that it replaces returns to its own, so no compound limits their chemical potentials. The Fermi level is in the middle of HSE06's gap, and each method has its own lowest charge there. The elements have r²SCAN's structures and magnetic orders in each method, but for weak moments and moves worth under 0.05 eV, and any change that r²SCAN found in a larger supercell is added in each. Unless it's noted otherwise, the r²SCAN and rev-vdW-DF2 values are VASP's, shifted by our DFT code's difference from it on single points in r²SCAN. The HSE06 value comes from the same code and supercells as its levels, with no dispersion forces. The rev-vdW-DF2 value comes from single points in VASP on r²SCAN's structures and spins, at each charge within 0.5 eV of the lowest in r²SCAN. HSE06's and rev-vdW-DF2's formation energies haven't been checked against measurements.", "r²SCAN+rVV10": {"program": "VASP, shifted towards our DFT code", "charge": 0, "energy_eV": 1.43}, "HSE06": {"program": "our DFT code", "charge": 0, "energy_eV": 1.34, "by_charge_with_fermi_level_at_valence_band_top_eV": {"0": 1.34}}, "rev-vdW-DF2": {"program": "VASP, shifted towards our DFT code", "charge": 0, "energy_eV": 1.44}, "agreement": {"on_the_sign": "they agree", "spread_eV": 0.1, "spread_as_percent_of_the_mean_size": 7}}, "explaining_quantities": {"about": "These are for the first supercell, and the charges that came out stable, except those whose energy is only an estimate. Each functional relaxes from the last one's structure, and stops once it's predicted to gain under 8 meV more (16 in r²SCAN, after its first step), so distances may be a few hundredths of an Å off its own minimum, or still the last one's. One k-point can split bonds that should be equal, by as much as 6% for a soft centre in a narrow gap, and so a splitting of that size doesn't show a real distortion. A guest's move off its site may be false too. Orbitals are Kohn–Sham ones at the supercell's one k-point, which misses the band edges, and count from that functional's own valence-band top with no correction for the cell's charge, so they aren't transition levels. The nearest atoms needn't all be bonded.", "host_band_edges_on_r²SCAN+rVV10's_structure_with_the_mean_potentials_aligned": {"r²SCAN+rVV10": {"valence_band_top_eV": 0.0, "conduction_band_bottom_eV": 2.42}, "HSE06": {"valence_band_top_eV": -0.35, "conduction_band_bottom_eV": 2.6}}, "host_static_permittivity_in_r²SCAN_principal_values": [7.8, 8.1, 8.1], "r²SCAN+rVV10": {"moments_and_shares": "within VASP's atomic spheres", "nearest_atoms_of_the_replaced_atom_Å": {"Se": [2.55, 2.55, 2.55, 2.55]}, "by_charge": {"0": {"nearest_atoms_Å": {"Se": [2.64, 2.64, 2.64, 2.64]}, "guest_off_its_site_Å": 0.01, "largest_move_of_a_host_atom_Å": 0.1, "the_cell's_moment_μB": 0, "highest_filled_orbital": {"eV": -0.15, "percent_on_the_guest": 3}, "lowest_empty_orbital": {"eV": 3.37, "percent_on_the_guest": 2}}}}, "HSE06": {"moments_and_shares": "Hirshfeld's and Voronoi's, in our DFT code", "nearest_atoms_of_the_replaced_atom_Å": {"Se": [2.54, 2.54, 2.54, 2.54]}, "by_charge": {"0": {"nearest_atoms_Å": {"Se": [2.6, 2.6, 2.6, 2.6]}, "guest_off_its_site_Å": 0.01, "largest_move_of_a_host_atom_Å": 0.06, "the_cell's_moment_μB": 0, "highest_filled_orbital": {"eV": -0.19, "percent_on_the_guest": 3}, "lowest_empty_orbital": {"eV": 3.95, "percent_on_the_guest": 3}}}}, "DD-RSH-CAM": {"moments_and_shares": "Hirshfeld's and Voronoi's, in our DFT code", "nearest_atoms_of_the_replaced_atom_Å": {"Se": [2.54, 2.54, 2.54, 2.54]}, "by_charge": {"+2": {"nearest_atoms_Å": {"Se": [2.49, 2.49, 2.7, 2.71]}, "guest_off_its_site_Å": 0.63, "largest_move_of_a_host_atom_Å": 0.99, "the_cell's_moment_μB": 0, "highest_filled_orbital": {"eV": -0.26, "percent_on_the_guest": 2}, "lowest_empty_orbital": {"eV": 3.35, "percent_on_the_guest": 1}}, "0": {"nearest_atoms_Å": {"Se": [2.6, 2.6, 2.61, 2.61]}, "guest_off_its_site_Å": 0.01, "largest_move_of_a_host_atom_Å": 0.07, "the_cell's_moment_μB": 0, "highest_filled_orbital": {"eV": -0.19, "percent_on_the_guest": 3}, "lowest_empty_orbital": {"eV": 4.77, "percent_on_the_guest": 3}}}}}, "structure": {"host": {"relaxed_in": "r²SCAN+rVV10", "relaxed_by": "our DFT code", "cell": {"a": 4.081, "c": 5.816}, "sites": [["Mg", "1a", 0, 0, 0], ["Zn", "1c", 0.5, 0.5, 0.5], ["Se", "2g", 0, 0.5, 0.2628]], "starting_structure": "an ordered model of a disordered alloy, made by putting other elements into a structure from the Materials Project or the Crystallography Open Database and relaxing it with the learned potential PET-OMat"}, "defect_in_r²SCAN+rVV10": {"supercell_vectors_Å": [[-4.081, -8.161, -5.816], [4.081, -8.161, 5.816], [-8.161, 4.081, 5.816]], "the_16_nearest_atoms_from_the_guest_by_charge_Å": {"0": [["Se", 0.0, 2.1, 1.59], ["Se", 0.0, -2.11, 1.59], ["Se", -2.11, 0.0, -1.58], ["Se", 2.12, -0.01, -1.58], ["Mg", 0.01, 4.08, 0.0], ["Mg", 0.0, -4.09, 0.0], ["Mg", 4.09, 0.0, 0.02], ["Mg", -4.09, -0.01, 0.01], ["Zn", -2.04, 2.05, -2.92], ["Zn", 2.05, 2.04, 2.93], ["Zn", -2.05, -2.06, -2.92], ["Zn", 2.05, 2.04, -2.93], ["Zn", 2.05, -2.05, 2.93], ["Zn", 2.05, -2.06, -2.92], ["Zn", -2.06, 2.04, 2.94], ["Zn", -2.05, -2.06, 2.93]]}}}, "notes": {"on all the methods": ["Charges from +2 to −2 were calculated, in a supercell of 48 atoms whose images lie 10.8 Å apart. There, at one mean-value k-point, away from Γ, VASP relaxed 34 defect structures with PBEsol, and then, with r²SCAN+rVV10, the best at each charge that the defect held. A relaxation stops, often at its first step in the second functional, once it is predicted to gain under 4 meV more in the first or 8 meV in the second (16 after its first step), and that gain is counted. One that runs out of steps may have up to 50 meV left. The size correction (after Kumagai and Oba) uses a static permittivity of 7.8 to 8.1 by axis. Of the structures in PBEsol, 16 began from random distortions, at charges of +1 and 0, and three of these came to no usable end. Where PBEsol left other forms near the best there, the lowest few were relaxed in r²SCAN+rVV10 too. Last, two in PBEsol began from the best structure of a nearby charge. That stage found no clearly lower state that is counted.", "An electron that might trap itself beside it wasn't sought.", "Only the nearest neighbours are listed, so longer bonds may be left out.", "Every value leaves out spin–orbit coupling, which in r²SCAN+rVV10 narrows the host's gap by 0.12 eV (5%).", "The host was relaxed with its symmetry kept. On a coarser k-mesh that both codes took, VASP's gap with the supercell's PAW files differs from our DFT code's in HSE06 by −0.015 eV (−0.5%), and in DD-RSH-CAM by −0.023 eV (−0.6%).", "DD-RSH-CAM's share of exact exchange comes from the electronic permittivity in r²SCAN, and wasn't made self-consistent. Fitted to the screening in the random-phase approximation on r²SCAN's bands, its inverse range is 1.19 Å⁻¹.", "The search can still miss a lower structure. In 91 settled defects of a random sample, twelve further random starting structures at each charge that they held lowered the least energy at some Fermi level by over 0.1 eV in 11, in r²SCAN's first supercell. The median of those falls was 0.4 eV (17% of the gap), and the largest 1.9 eV. Counting unstable charges too, 27 of 424 states fell by over 0.1 eV. This record's values include no such further random structures.", "To scale any error here, 0.1 eV is 3.4% of this crystal's gap in HSE06. The tests and other runs of ours that the methods' notes cite mostly used earlier builds of the programs."], "on r²SCAN+rVV10": ["Aligned by the mean electrostatic potential, HSE06's valence-band top lies 0.35 eV below r²SCAN+rVV10's, and its conduction-band bottom 0.18 eV above r²SCAN+rVV10's, whose gap is 2.42 eV with the supercell's settings. Unless it is said below, a deep level stays put while those edges move, so its depth changes by that edge's shift.", "With r²SCAN+rVV10, VASP also relaxed the states that are stable or nearly so in a larger supercell, of 96 atoms whose images lie 14.2 Å apart, and corrected them likewise. That changed their energies by 0.00 eV at 0. The results include those changes, while the structures are the first cell's. Any other charge takes the change of the nearest one that was repeated. Counting from the valence-band top, the first cell alone gave no level in the gap.", "The defect is neutral at every Fermi level, with no level in the gap. No positive state was found to be stable in the gap (though the crossing (+1/0) lies only 0.32 eV inside the valence band).", "At a charge of 0, it has 4 Se at 2.64 Å, where Mg had 4 Se at 2.55 Å.", "At a charge of +2 it or the atoms near it can rearrange, but the best such structure that was found misses being stable by 0.75 eV where it comes nearest: it has 4 Se at 2.51 to 2.73 Å, where Mg had 4 Se at 2.55 Å, and lies 0.6 Å off the site, and 2 Se atoms have moved 0.9 to 1.0 Å off their sites, and two Se have formed a bond of 2.46 Å.", "These energies put the crystal 29 meV per atom above its competing phases of other formulas, which is within the functional's error, so it is taken as level with them, which narrows the chemical potentials' range or fixes them.", "When neutral it costs about nothing, so it mixes freely with the host.", "At a charge of +1, where it isn't stable, the last carriers may be the band's own, which only so small a cell holds near the defect. HSE06 often makes so wide a gap too narrow, by a few tenths of an eV or, in the widest, by over 2 eV, so levels may lie further from one edge or both than is given, and one just inside the true gap may be missed. The edges' error also passes into the formation energies of charged states, and of those with a shallow or localised carrier.", "The chemical potentials rest on energies at 0 K in r²SCAN+rVV10, by our DFT code, of the elements, the host and any competing phases, each relaxed within its symmetry and searched for lower magnetic states in small cells. Those phases were picked from lists of known and predicted crystals by earlier calculations and learned potentials' estimates, so one may have been missed. Unmeasured cells that seem to be only the host with a little of the guest weren't counted.", "The formation energy depends only on the difference between the two chemical potentials, and other pairs may give the same."], "on HSE06": ["Our DFT code then relaxed the perfect cell and three of the defect's structures in HSE06, on the same lattice but without dispersion forces. The perfect cell's atoms moved by up to 0.01 Å, which gained 0.00 eV, and the defect's structures were given the same moves beforehand. The valence-band top and the gap of 2.94 eV are HSE06's by our DFT code for the crystal's own cell, whose atoms were relaxed likewise, but on a k-mesh and with its symmetry kept. That hardly changed the gap.", "At each structure's end our DFT code searched for a lower electronic state, with the net spin free. The atoms were held in that search, so it can miss a state that is lower only once they have moved. For the states that count it found none more than 0.03 eV lower.", "With r²SCAN+rVV10, VASP also relaxed the states that are stable or nearly so in a larger supercell, of 96 atoms whose images lie 14.2 Å apart, and corrected them likewise. That changed their energies by 0.00 eV at 0. HSE06 wasn't run in that cell, and its energies at those charges are given the same changes. Any other charge takes the change of the nearest one that was repeated.", "The defect is neutral at every Fermi level, with no level found in the gap. No positive state was found to be stable in the gap (though the crossing (+1/0) lies only 0.21 eV inside the valence band). No negative state was found to be stable in the gap.", "Counting from the valence-band top, the study from r²SCAN+rVV10's energies, in the same gap, has no level in the gap.", "At a charge of 0, it has 4 Se at 2.60 Å, where Mg had 4 Se at 2.55 Å.", "At a charge of +2 it can rearrange, but the best such structure that was found misses being stable by 0.55 eV where it comes nearest: it has 4 Se at 2.48 to 2.71 Å, where Mg had 4 Se at 2.55 Å, and lies 0.6 Å off the site, and 2 Se atoms have moved 0.9 to 1.0 Å off their sites, and two Se have formed a bond of 2.39 Å.", "The defect's own relaxation in HSE06 gained 0.01 eV at +2, 0.01 eV at +1 and 0.01 eV at 0.", "HSE06 often makes so wide a gap too narrow, by a few tenths of an eV or, in the widest, by over 2 eV, so levels may lie further from one edge or both than is given, and one just inside the true gap may be missed."], "on DD-RSH-CAM": ["Our DFT code then relaxed the perfect cell and three of the defect's structures in DD-RSH-CAM, on the same lattice but without dispersion forces. The perfect cell's atoms moved by up to 0.02 Å, which gained 0.04 eV, and the defect's structures were given the same moves beforehand. The valence-band top and the gap of 3.75 eV are DD-RSH-CAM's by our DFT code for the crystal's own cell, whose atoms were relaxed likewise, but on a k-mesh and with its symmetry kept. That widened the gap by 0.01 eV. DD-RSH-CAM's share of exact exchange falls from 100% at short range to 19% at long range, which is the inverse of the crystal's electronic permittivity, and is half way between at 0.4 Å.", "At each structure's end our DFT code searched for a lower electronic state, with the net spin free. The atoms were held in that search, so it can miss a state that is lower only once they have moved. For the states that count it found none more than 0.03 eV lower.", "With r²SCAN+rVV10, VASP also relaxed the states that are stable or nearly so in a larger supercell, of 96 atoms whose images lie 14.2 Å apart, and corrected them likewise. That changed their energies by 0.00 eV at 0. DD-RSH-CAM wasn't run in that cell, and its energies at those charges are given the same changes. Any other charge takes the change of the nearest one that was repeated.", "As the Fermi level rises through the gap, the defect's charge goes from +2 to 0. (+2/0) lies 0.05 eV above the valence-band top and 3.70 eV below the conduction-band bottom. It takes more than one electron at once, but there the charge +1 lies 0.02 eV higher, so near that a negative U isn't shown. No negative state was found to be stable in the gap.", "Counting from the valence-band top, the study from r²SCAN+rVV10's energies, in HSE06's gap of 2.9 eV, has no level in the gap.", "At a charge of 0, it has 4 Se at 2.61 Å, where Mg had 4 Se at 2.54 Å. At a charge of +2, it has 4 Se at 2.49 to 2.71 Å, where Mg had 4 Se at 2.54 Å, and lies 0.6 Å off the site, and 2 Se atoms have moved 0.9 to 1.0 Å off their sites, and two Se have formed a bond of 2.38 Å.", "The defect's own relaxation in DD-RSH-CAM gained 0.02 eV at +2, 0.02 eV at +1 and 0.00 eV at 0.", "That near the valence-band top, and at so high a charge, (+2/0) may not lie in the gap at all, given the error of the correction for the cell's size.", "This Cd has no valence electron left to give once the defect's charge is 0, so at +2 the further holes are on the host's atoms."]}, "run_times": ["HSE06 single point, with a search for lower states, in our DFT code (48 atoms): 129 s on 8 vCPUs (AMD EPYC).", "HSE06 relaxation, with a search for lower states, in our DFT code, 4 runs (48 atoms): 86 to 680 s each on 8 vCPUs (AMD EPYC, Intel Xeon).", "HSE06 band edges of the host in our DFT code (4 atoms): 5 s on 16 vCPUs (AMD EPYC).", "HSE06 relaxation of the host's own cell in our DFT code (4 atoms): 27 s on 8 vCPUs (Intel Xeon).", "HSE06 band edges of the host in our DFT code (4 atoms): 19 s on 8 vCPUs (Intel Xeon).", "DD-RSH-CAM single point, with a search for lower states, in our DFT code (48 atoms): 221 s on 8 vCPUs (AMD EPYC).", "DD-RSH-CAM relaxation, with a search for lower states, in our DFT code, 4 runs (48 atoms): 173 to 779 s each on 8 vCPUs (AMD EPYC, Intel Xeon).", "DD-RSH-CAM band edges of the host in our DFT code (4 atoms): 6 s on 16 vCPUs (AMD EPYC).", "DD-RSH-CAM relaxation of the host's own cell in our DFT code (4 atoms): 16 s on 8 vCPUs (Intel Xeon).", "DD-RSH-CAM band edges of the host in our DFT code (4 atoms): 14 s on 8 vCPUs (Intel Xeon).", "HSE06 single point of a reference in our DFT code, 2 runs (2 atoms): 17 s each on 8 vCPUs (AMD EPYC).", "r²SCAN+rVV10 single point, with a search for lower states, in our DFT code, 2 runs (48 atoms): 41 to 44 s each on 8 vCPUs (AMD EPYC).", "r²SCAN+rVV10 single point of a reference in our DFT code, 2 runs (2 atoms): 4 to 5 s each on 8 vCPUs (AMD EPYC, Intel Xeon)."]}